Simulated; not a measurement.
{"formula": "Zr4NiC3", "space_group": "P6_3/mmc", "property": "electric field gradients and quadrupole couplings", "method": {"name": "r²SCAN", "program": "our DFT code", "known_error": "In our tests on 74 crystals, 83 quadrupole couplings of various elements lay typically 10% from the measured ones, and within 25% four times in five, though small ones can be far off."}, "notes": ["The gradients are for atoms at rest. Vzz is the tensor's principal value of largest size. A coupling is the size of eQVzz/h, for the isotope's tabulated quadrupole moment Q (Stone, IAEA, INDC(NDS)-0833, 2021). A site's number counts its element's sites in the structure's order.", "The gradient at Ni is less sure than the known error says. In our repeats of gradients over 0.3 × 10²¹ V/m² that passed our other checks, our DFT code's and VASP's sizes differed by over a quarter at 17 of 48 sites of Ni and 12 of 44 of Ir, against 4% of all others."], "caution": "Some of these results are doubtful; see the notes after them.", "structure": {"cell": {"a": 3.341, "c": 23.509}, "sites": [["Zr", "4e", 0, 0, 0.1697], ["Zr", "4f", "1/3", "2/3", 0.0561], ["Ni", "2c", "1/3", "2/3", 0.25], ["C", "2a", 0, 0, 0], ["C", "4f", "1/3", "2/3", 0.6178]], "relaxed_in": "r²SCAN", "starting_structure": "a calculated one from the Open Quantum Materials Database"}, "values": {"sites": {"Zr1": {"Vzz_1e21_V_per_m2": 2.94, "asymmetry": 0.0, "isotope": "91Zr", "quadrupole_coupling_size_MHz": 12.5, "highest_NQR_line_MHz": 3.76}, "Zr2": {"Vzz_1e21_V_per_m2": 0.18, "asymmetry": 0.0, "isotope": "91Zr", "quadrupole_coupling_size_MHz": 0.758, "highest_NQR_line_MHz": 0.227}, "Ni": {"Vzz_1e21_V_per_m2": 3.1, "asymmetry": 0.0, "Vzz_axis": "along c", "isotope": "61Ni", "quadrupole_coupling_size_MHz": 12.1, "highest_NQR_line_MHz": 6.06}, "C1": {"Vzz_1e21_V_per_m2": 0.49, "asymmetry": 0.0}, "C2": {"Vzz_1e21_V_per_m2": 0.39, "asymmetry": 0.0}}}, "ground_state": {"method": "r²SCAN", "program": "our DFT code", "energy_above_hull_meV_per_atom": 94, "magnetic_order": "none"}, "notes_on_the_results": {"notes": ["By Löwdin's projections, Ni's d orbitals hold 8.90 electrons, and dxy + dx²−y² − (dxz + dyz)/2 − dz² is +0.09, with z along the axis of Vzz. These counts move charge from anions to cations, so they compare only between sites with like neighbours, and to about 0.03 electron. A positive imbalance makes Vzz more positive, but uneven p orbitals, which aren't counted, often outweigh it.", "At Zr1, Zr2, C1 and C2, a coarser mesh of k-points may change the gradient by up to a quarter, or by 0.04 × 10²¹ V/m² where it is small."]}, "run_times": {"this_property": ["Our DFT code, r²SCAN single point with electric field gradients, 2 runs (16 atoms): 11 s (675 k-points) and 14 s (1,083 k-points) on 16 vCPUs (Intel Xeon).", "Our DFT code, r²SCAN single point (16 atoms, 675 k-points): 19 s on 16 vCPUs (Intel Xeon).", "Together these used 12 vCPU-minutes."]}}